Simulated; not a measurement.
{"formula": "C10H17AuCuN6O", "space_group": "P-1", "property": "Bader charges", "method": {"name": "r²SCAN+rVV10, with Bader's analysis of the density", "program": "our DFT code", "known_error": "In our tests on over 100 crystals, our DFT code's and VASP's mean charges of an element differed by 0.01 e in the median, and by about 0.3 e at most, in perchlorates, where our DFT code's match a calculation with all the electrons."}, "notes": ["Sites are numbered by element in the order of the structure's list, and are given only where an element's atoms differ by 0.05 e or more.", "A Bader charge is not an oxidation state: in a salt it's usually smaller, and in an alloy it also counts how the atoms share the space.", "Our own script averages the atoms' charges, and gives any maximum of the density on a bond between two like atoms of a non-metal or metalloid to those atoms.", "The values leave out spin–orbit coupling.", "The remaining notes are on the crystal's structure and ground state.", "r²SCAN binds monovalent Cu in oxides too weakly against divalent Cu and the metal, by about 0.1 eV for each Cu atom in our test against measurement. So it makes Cu₂O unstable against CuO and Cu, though the real one is stable.", "Without a U, the gap in r²SCAN+rVV10 of a compound with moments on an open d shell can be several times too narrow.", "r²SCAN+rVV10 can choose the wrong magnetic order, or give one to a crystal that really has none."], "values": {"mean_charges_e": {"Cu": 1.13, "Au": 0.83, "C": 0.53, "O": -1.17, "N": -1.24, "H": 0.08}, "charges_of_unlike_sites_e": {"C1": 0.31, "C2": 0.3, "C3": 0.89, "C4": 0.92, "C5": 0.29, "C6": 0.27, "C7": 0.28, "C8": 0.28, "C9": 0.88, "C10": 0.89, "N1": -1.33, "N2": -1.34, "N3": -1.07, "N4": -1.06, "N5": -1.31, "N6": -1.33, "H1": 0.02, "H2": 0.04, "H3": 0.06, "H4": 0.05, "H5": 0.05, "H6": 0.07, "H7": 0.04, "H8": 0.58, "H9": 0.03, "H10": 0.03, "H11": 0.06, "H12": 0.05, "H13": 0.05, "H14": 0.06, "H15": 0.05, "H16": 0.07, "H17": 0.03}, "mean_basin_volumes_Å3": {"Cu": 11.5, "Au": 20.4, "C": 9.7, "O": 16.3, "N": 17.2, "H": 6.2}}, "structure": {"cell": {"a": 8.229, "b": 9.976, "c": 10.027, "alpha": 66.08, "beta": 77.47, "gamma": 80.81}, "sites": [["Cu", "2i", 0.0142, 0.3379, 0.0695], ["Au", "2i", 0.2794, 0.4268, 0.5315], ["C", "2i", 0.0398, 0.9617, 0.788], ["C", "2i", 0.1027, 0.0551, 0.2755], ["C", "2i", 0.1332, 0.6138, 0.4922], ["C", "2i", 0.1439, 0.3488, 0.733], ["C", "2i", 0.2576, 0.82, 0.929], ["C", "2i", 0.2539, 0.8085, 0.6961], ["C", "2i", 0.2864, 0.2384, 0.2413], ["C", "2i", 0.3167, 0.1339, 0.0584], ["C", "2i", 0.4196, 0.2359, 0.583], ["C", "2i", 0.4196, 0.5028, 0.3306], ["O", "2i", 0.1556, 0.5001, 0.992], ["N", "2i", 0.0398, 0.7165, 0.4785], ["N", "2i", 0.067, 0.3037, 0.8509], ["N", "2i", 0.1478, 0.8223, 0.8299], ["N", "2i", 0.1954, 0.1816, 0.1658], ["N", "2i", 0.4986, 0.1242, 0.619], ["N", "2i", 0.5086, 0.5414, 0.2179], ["H", "2i", 0.0076, 0.0161, 0.1118], ["H", "2i", 0.0555, 0.078, 0.3752], ["H", "2i", 0.112, 0.0532, 0.7088], ["H", "2i", 0.1822, 0.8294, 0.0289], ["H", "2i", 0.1779, 0.8076, 0.6205], ["H", "2i", 0.1866, 0.9547, 0.3059], ["H", "2i", 0.1963, 0.2786, 0.3166], ["H", "2i", 0.2521, 0.4912, 0.9204], ["H", "2i", 0.2523, 0.0908, 0.0022], ["H", "2i", 0.3383, 0.911, 0.8716], ["H", "2i", 0.3335, 0.7156, 0.9608], ["H", "2i", 0.3333, 0.9005, 0.6397], ["H", "2i", 0.3327, 0.7059, 0.7284], ["H", "2i", 0.3552, 0.3297, 0.159], ["H", "2i", 0.3716, 0.1507, 0.3037], ["H", "2i", 0.3819, 0.2275, 0.9759], ["H", "2i", 0.4061, 0.0479, 0.1171]], "relaxed_in": "r²SCAN+rVV10", "starting_structure": "a measured one from the Crystallography Open Database"}, "ground_state": {"method": "r²SCAN+rVV10", "program": "our DFT code", "energy_above_hull_meV_per_atom": 291, "magnetic_order": "antiferromagnetic"}, "notes_on_the_results": {"notes": ["The basins leave out 3% of the cell, where the density is under 0.001 electrons per bohr³.", "The remaining notes are on the crystal's structure and ground state.", "Its volume ends 8% smaller than in the measured structure from which it began. The calculation leaves out thermal and zero-point expansion."]}, "run_times": {"this_property": ["Our DFT code, r²SCAN+rVV10 single point with Bader charges (144 atoms, 32 k-points, spin-polarised): 14 min on 16 vCPUs (Intel Xeon)."]}}